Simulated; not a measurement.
{"formula": "TaPtGa", "space_group": "P6_3/mmc", "property": "Bader charges", "method": {"name": "r²SCAN, with Bader's analysis of the density", "program": "our DFT code", "known_error": "In our tests on over 100 crystals, our DFT code's and VASP's mean charges of an element differed by 0.01 e in the median, and by about 0.3 e at most, in perchlorates, where our DFT code's match a calculation with all the electrons."}, "notes": ["A Bader charge is not an oxidation state: in a salt it's usually smaller, and in an alloy it also counts how the atoms share the space.", "Our own script averages the atoms' charges, and gives any maximum of the density on a bond between two like atoms of a non-metal or metalloid to those atoms.", "Electrons between the atoms, as in an electride, count as an atom's unless the density has a maximum there.", "The values leave out spin–orbit coupling."], "structure": {"cell": {"a": 4.396, "c": 5.637}, "sites": [["Ta", "2a", 0, 0, 0], ["Pt", "2c", "1/3", "2/3", 0.25], ["Ga", "2d", "1/3", "2/3", 0.75]], "relaxed_in": "r²SCAN", "starting_structure": "a calculated one from the Alexandria database"}, "values": {"mean_charges_e": {"Ta": 1.25, "Pt": -1.52, "Ga": 0.27}, "mean_basin_volumes_Å3": {"Ta": 14.0, "Pt": 20.8, "Ga": 12.4}}, "ground_state": {"method": "r²SCAN", "program": "our DFT code", "energy_above_hull_meV_per_atom": 131, "magnetic_order": "none"}, "notes_on_the_results": {"notes": ["The remaining notes are on the crystal's structure and ground state.", "The crystal lies 131 meV per atom above another structure of this formula, one from OQMD in space group F-43m."]}, "run_times": {"this_property": ["Our DFT code, r²SCAN single point with Bader charges (6 atoms, 1,089 k-points): 21 s on 4 vCPUs (Intel Xeon)."]}}